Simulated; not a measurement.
{"formula": "Fe2Rh", "space_group": "I4/mmm", "property": "relaxed structure and formation energy", "method": {"name": "r²SCAN", "program": "dft", "known_error": "On magnetic metals in our tests, it missed measured formation enthalpies by 0.08 eV per atom and volumes by 2% on average. Its competing phases and elements may have used any of our builds. Put on one zero, their energies agreed within 0.13 meV per atom in nine of ten, but about one magnetic run in fifty ended in another state."}, "notes": ["A learned potential took the relaxation's first steps, and DFT finished it. No distortion of lower symmetry was looked for, except any that an order of spins or orbitals brings, so the crystal may be unstable against one.", "The hull is built from a list of measured and predicted phases of these elements, in the same method. Most of those were relaxed by a learned potential and then loosely by DFT, which in a few left the potential's cell as it was.", "In our tests the cohesive energies of 22 transition metals missed by 0.4 eV per atom on average, and a compound carries its elements' errors in proportion.", "The states at the Fermi level are averaged over about 0.1 eV.", "The formation energy is relative to ferromagnetic bcc Fe and fcc Rh.", "Our list of phases has no other structure of this formula, so none was compared.", "r²SCAN puts the magnetic metals Cr, Fe and Co too low in energy beside many of their compounds, so one that has been made can seem unstable, most of all where that element is among its competing phases. In our tests, the formation energies of CoSb, Co₂P, Zr₂Co, HfCo₂, FeGe, FeSi and Cr₃Si lay about 0.1 to 0.2 eV per atom above measured ones, but those of Pt's alloys with Cr or Fe (CrPt₃, FePt, FePt₃ and Fe₃Pt) lay about as far below.", "The calculation leaves out spin–orbit coupling, which is strong on Rh, and can change or remove the moments, and with them the order and any gap.", "r²SCAN can give a metal moments that are too large, or that the real one lacks, and can choose the wrong order."], "values": {"formation_energy_eV_per_atom": -0.193, "energy_above_hull_meV_per_atom": 3, "cohesive_energy_eV_per_atom": 5.12, "band_gap_eV": 0.0, "states_at_fermi_level_per_eV_per_atom": 0.5, "unenhanced_sommerfeld_coefficient_mJ_per_K2_per_mol_of_atoms": 1.19, "density_g_per_cm3": 9.24, "volume_Å3_per_atom": 12.85, "magnetic_order": "ferromagnetic", "kind_of_order_is_decided_in_this_method": true, "net_moment_μB_per_formula_unit": 7.03, "dimensions_of_bonding": 3, "is_polar": false, "nearest_neighbours_Å": {"Fe–Fe": 2.52, "Fe–Rh": 2.58}, "neighbours": {"Fe": "8 Fe (4 at 2.52 and 4 at 2.92 Å) and 5 Rh (4 at 2.58 and 1 at 2.97 Å)", "Rh": "10 Fe (8 at 2.58 and 2 at 2.97 Å) and 4 Rh at 2.92 Å"}, "lowest_mixture_of_other_formulas": [{"formula": "Fe5Rh3", "space_group": "Cmmm", "share_of_atoms": 0.667, "formation_energy_eV_per_atom": -0.212, "structure_is_from": "Alexandria"}, {"formula": "Fe3Rh", "space_group": "P4/mmm", "share_of_atoms": 0.333, "formation_energy_eV_per_atom": -0.165, "structure_is_from": "Alexandria"}], "energy_above_that_mixture_meV_per_atom": 3}, "structure": {"cell": {"a": 2.925, "c": 9.016}, "sites": [["Fe", "4e", 0, 0, 0.3296], ["Rh", "2a", 0, 0, 0]], "relaxed_in": "r²SCAN", "before_relaxation": {"source": "a calculated one from the Open Quantum Materials Database", "space_group": "I4/mmm", "cell": {"a": 2.923, "c": 9.04}, "sites": [["Fe", "4e", 0, 0, 0.3274], ["Rh", "2a", 0, 0, 0]]}}, "notes_on_the_results": {"notes": ["The relaxed crystal is itself among the listed phases, one from OQMD."]}, "run_times": {"relaxation_and_ground_state": ["The learned potential PET-OMat, first guess at the structure, which DFT may not use (3 atoms): 13 s on 4 vCPUs (AMD EPYC).", "r²SCAN single point, 16 runs: from 4 s (3 atoms, 243 k-points, spin-polarised) to 20 s (6 atoms, 588 k-points, spin-polarised, light settings) on 4 vCPUs (AMD EPYC), summing to 2.7 min.", "r²SCAN single point, 2 runs (12 atoms, spin-polarised, light settings): 11 s (500 k-points) and 11 s (432 k-points) on 16 vCPUs (AMD EPYC).", "r²SCAN relaxation (3 atoms, 972 k-points, spin-polarised, 6 steps): 12 s on 4 vCPUs (AMD EPYC).", "r²SCAN relaxation, 5 runs (spin-polarised): from 10 s (6 atoms, 540 k-points, 2 steps) to 20 s (6 atoms, 540 k-points, 8 steps) on 16 vCPUs, summing to 72 s.", "r²SCAN single point with band energies (3 atoms, 6,561 k-points, bands at 544 k-points, spin-polarised): 10 s on 16 vCPUs (AMD EPYC).", "Together these used 40 vCPU-minutes."]}}